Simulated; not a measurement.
{"formula": "SrCa4Zn2", "space_group": "P2_1/m", "property": "electric field gradients and quadrupole couplings", "method": {"name": "r²SCAN", "program": "dft", "known_error": "These runs use the DFT code's usual PAW data, as the ground state did."}, "notes": ["The gradients are for atoms at rest. Vzz is the tensor's principal value of largest size. A coupling is the size of eQVzz/h, for the isotope's tabulated quadrupole moment Q (Stone, IAEA, INDC(NDS)-0833, 2021). A site's number counts its element's sites in the structure's order.", "The gradients are those of the magnetic state, whose order, uneven filling of the orbitals or slight distortion can give a site a gradient or an asymmetry that the structure's symmetry forbids. Where it makes a site's atoms differ, the largest is given. An NQR line leaves out the hyperfine field of that order, which would split it."], "caution": "Some of these results are doubtful; see the notes after them.", "structure": {"cell": {"a": 8.399, "b": 6.88, "c": 9.067, "beta": 112.28}, "sites": [["Sr", "2e", -0.0027, 0.25, 0.1499], ["Ca", "2e", 0.3912, 0.25, 0.02], ["Ca", "2e", 0.6574, 0.25, 0.7331], ["Ca", "4f", 0.2384, 0.5002, 0.5778], ["Zn", "2e", 0.0258, 0.25, 0.7334], ["Zn", "2e", 0.4179, 0.25, 0.3779]], "relaxed_in": "r²SCAN", "starting_structure": "a calculated one from the Alexandria database"}, "values": {"sites": {"Sr": {"Vzz_1e21_V_per_m2": -2.29, "asymmetry": 0.85, "isotope": "87Sr", "quadrupole_coupling_size_MHz": 16.9, "highest_NQR_line_MHz": 2.64}, "Ca1": {"Vzz_1e21_V_per_m2": -2.56, "asymmetry": 0.03, "isotope": "43Ca", "quadrupole_coupling_size_MHz": 2.53, "highest_NQR_line_MHz": 0.542}, "Ca2": {"Vzz_1e21_V_per_m2": 0.57, "asymmetry": 0.33, "isotope": "43Ca", "quadrupole_coupling_size_MHz": 0.56, "highest_NQR_line_MHz": 0.119}, "Ca3": {"Vzz_1e21_V_per_m2": -1.13, "asymmetry": 0.82, "isotope": "43Ca", "quadrupole_coupling_size_MHz": 1.11, "highest_NQR_line_MHz": 0.222}, "Zn1": {"Vzz_1e21_V_per_m2": -1.82, "asymmetry": 0.45, "Vzz_axis": "at 78° to its shortest bond (to Ca)", "isotope": "67Zn", "quadrupole_coupling_size_MHz": 5.38, "highest_NQR_line_MHz": 1.55}, "Zn2": {"Vzz_1e21_V_per_m2": -2.59, "asymmetry": 0.35, "Vzz_axis": "at 84° to its shortest bond (to Ca)", "isotope": "67Zn", "quadrupole_coupling_size_MHz": 7.65, "highest_NQR_line_MHz": 2.24}}}, "ground_state": {"method": "r²SCAN", "program": "dft", "energy_above_hull_meV_per_atom": 50, "magnetic_order": "ferromagnetic", "kind_of_order_is_decided_in_this_method": false}, "notes_on_the_results": {"notes": ["At Sr, Ca1, Ca2 and Ca3, a coarser mesh of k-points may change the gradient by up to a quarter, or by 0.04 × 10²¹ V/m² where it is small.", "Where the asymmetry is near 1, Vzz's sign and axis say little.", "The remaining notes are on the crystal's structure and ground state.", "The magnetic order is undecided, since a rougher run with opposed spins, which are slight within the atomic spheres, ended near or below parallel spins and wasn't followed up. DFT often gives a metal weak moments that the real one lacks, so this one's may not be real."]}, "run_times": {"this_property": ["r²SCAN single point with electric field gradients (14 atoms, 400 k-points, spin-polarised): 3.8 min on 16 vCPUs (Intel Xeon).", "r²SCAN single point with electric field gradients on a coarser k-mesh as a check (14 atoms, 180 k-points, spin-polarised): 3.5 min on 16 vCPUs (Intel Xeon).", "Together these used 2.0 vCPU-hours."]}}